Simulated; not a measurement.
{"formula": "Sc2In3Ga3", "space_group": "Pmmm", "property": "relaxed structure and formation energy", "method": {"name": "r²SCAN", "program": "dft", "known_error": "On alloys and other crystals with few anions or none in our tests, it missed measured formation enthalpies by 0.05 eV per atom and volumes by 1.5% on average. Its competing phases and elements may have used any of our builds. Put on one zero, their energies agreed within 0.13 meV per atom in nine of ten, but about one magnetic run in fifty ended in another state."}, "notes": ["A learned potential took the relaxation's first steps, and DFT finished it. No distortion of lower symmetry was looked for, except any that an order of spins or orbitals brings, so the crystal may be unstable against one.", "The hull is built from a list of measured and predicted phases of these elements, in the same method. Most of those were relaxed by a learned potential and then loosely by DFT, which in a few left the potential's cell as it was.", "In our tests the cohesive energies of 22 transition metals missed by 0.4 eV per atom on average, and a compound carries its elements' errors in proportion.", "The states at the Fermi level are averaged over about 0.1 eV.", "A label such as In1 counts that element's sites, in the structure's order.", "The formation energy is relative to hcp Sc (ferromagnetic in r²SCAN, unlike the real metal; the moments lower that metal by about 40 meV per Sc atom), tetragonal In and α-Ga.", "Our list of phases has no other structure of this formula, so none was compared."], "values": {"formation_energy_eV_per_atom": -0.417, "energy_above_hull_meV_per_atom": 39, "cohesive_energy_eV_per_atom": 3.39, "band_gap_eV": 0.0, "states_at_fermi_level_per_eV_per_atom": 0.42, "unenhanced_sommerfeld_coefficient_mJ_per_K2_per_mol_of_atoms": 0.99, "density_g_per_cm3": 6.72, "volume_Å3_per_atom": 19.87, "magnetic_order": "none", "dimensions_of_bonding": 3, "is_polar": false, "nearest_neighbours_Å": {"Sc–Ga": 2.97, "In–Ga": 2.99, "In–In": 3.02}, "neighbours": {"Sc": "6 Ga (2 at 2.97 and 4 at 3.02 Å) and 6 In (2 at 3.00, 2 at 3.11 and 2 at 3.14 Å) [cuboctahedron]", "In1": "4 In at 3.02 Å, 4 Sc at 3.11 Å and 4 Ga at 3.12 Å [cuboctahedron]", "In2": "4 In at 3.02 Å, 4 Ga at 3.09 Å and 4 Sc at 3.14 Å [cuboctahedron]", "In3": "8 Ga (4 at 2.99 and 4 at 3.02 Å) and 4 Sc at 3.00 Å [cuboctahedron]", "Ga1": "4 Sc at 2.97 Å, 4 Ga at 3.02 Å and 4 In at 3.02 Å [cuboctahedron]", "Ga2": "6 In (2 at 2.99, 2 at 3.09 and 2 at 3.12 Å), 2 Ga at 3.02 Å and 4 Sc at 3.02 Å [cuboctahedron]"}, "lowest_mixture_of_other_formulas": [{"formula": "ScIn4", "space_group": "Im-3m", "share_of_atoms": 0.469, "formation_energy_eV_per_atom": -0.324, "structure_is_from": "our own calculations"}, {"formula": "ScGa2", "space_group": "Imma", "share_of_atoms": 0.281, "formation_energy_eV_per_atom": -0.624, "structure_is_from": "the Materials Project"}, {"formula": "ScGa3", "space_group": "Pm-3m", "share_of_atoms": 0.25, "formation_energy_eV_per_atom": -0.513, "structure_is_from": "the Materials Project"}], "energy_above_that_mixture_meV_per_atom": 39}, "structure": {"cell": {"a": 4.224, "b": 4.314, "c": 8.725}, "sites": [["Sc", "2q", 0, 0, 0.261], ["In", "1b", 0.5, 0, 0], ["In", "1e", 0, 0.5, 0], ["In", "1g", 0, 0.5, 0.5], ["Ga", "1d", 0.5, 0, 0.5], ["Ga", "2t", 0.5, 0.5, 0.2582]], "relaxed_in": "r²SCAN", "before_relaxation": {"source": "a calculated one from the Alexandria database", "space_group": "Pmmm", "cell": {"a": 4.258, "b": 4.356, "c": 8.82}, "sites": [["Sc", "2q", 0, 0, 0.2598], ["In", "1b", 0.5, 0, 0], ["In", "1e", 0, 0.5, 0], ["In", "1g", 0, 0.5, 0.5], ["Ga", "1d", 0.5, 0, 0.5], ["Ga", "2t", 0.5, 0.5, 0.2582]]}}, "notes_on_the_results": {"notes": ["No lower state came from starting with parallel or opposed spins."]}, "run_times": {"relaxation_and_ground_state": ["The learned potential PET-MAD, first guess at the structure, which DFT may not use (8 atoms): 11 s on 4 vCPUs (AMD EPYC).", "r²SCAN single point, 9 runs (8 atoms): from 9 s (196 k-points, light settings) to 25 s (196 k-points, spin-polarised, light settings) on 4 vCPUs, summing to 2.3 min.", "r²SCAN single point, 4 runs (16 atoms, spin-polarised, light settings): from 7 s to 10 s (both of those: 96 k-points) on 16 vCPUs (AMD EPYC), summing to 35 s.", "r²SCAN relaxation, 2 runs (8 atoms, 5 steps): 10 s (216 k-points) and 14 s (512 k-points) on 16 vCPUs (AMD EPYC).", "r²SCAN single point with band energies (8 atoms, 294 k-points, bands at 250 k-points): 12 s on 16 vCPUs (AMD EPYC).", "Together these used 29 vCPU-minutes."]}}